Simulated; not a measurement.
{"formula": "Eu2Zn2P3", "space_group": "C2/m", "property": "magnetic moments under pressure", "method": {"name": "r²SCAN, from cells of slightly less and more volume with the shape and atoms relaxed, at 0 K", "program": "dft", "known_error": "In our tests of r²SCAN on three strongly magnetic metals, the net moment's fall with pressure was within 12% of the measured one in two of them, but three times too small in YFe₂, and in 29 crystals whose d ln m/d ln V was 1 or more, another meta-GGA found no magnetic order in half, and typically differed by a factor of two in the rest."}, "notes": ["The remaining notes are on the crystal's structure and ground state.", "r²SCAN can make the volume of a compound of divalent Eu 5% too small.", "r²SCAN can choose the wrong magnetic order in a metal."], "caution": "The crystal's structure or ground state is in some doubt; see the notes after the results.", "values": {"log_moment_slope_with_log_volume": 0.02, "hydrostatic_bulk_modulus_GPa": 66.1}, "structure": {"cell": {"a": 15.428, "b": 4.095, "c": 11.436, "beta": 126.58}, "sites": [["Eu", "4i", 0.1068, 0, 0.4502], ["Eu", "4i", 0.2299, 0, 0.8332], ["Zn", "4i", 0.0906, 0, 0.1527], ["Zn", "4i", 0.4567, 0, 0.1828], ["P", "4i", 0.1117, 0, 0.9599], ["P", "4i", 0.3483, 0, 0.7026], ["P", "4i", 0.4274, 0, 0.38]], "relaxed_in": "r²SCAN", "starting_structure": "a measured one from the Crystallography Open Database"}, "ground_state": {"method": "r²SCAN", "program": "dft", "energy_above_hull_meV_per_atom": 0, "magnetic_order": "ferromagnetic"}, "notes_on_the_results": {"notes": ["With 2% less and more volume (steps of 0.02 in ln V), and the shape and atoms relaxed, in the same magnetic order, the pressure changes by +1.38 and −1.26 GPa, which is a bulk modulus of 66.1 GPa. Each 1% of volume changes a by 0.35%, b by 0.28% and c by 0.32%, and the angles too.", "The integral of the spin density's size, which is 2.04 μB per atom, changes by −0.04% when squeezed and by +0.04% when stretched, so d ln m/d ln V is 0.02. The net moment changes by −0.005 and +0.005 μB per formula unit.", "The remaining notes are on the crystal's structure and ground state.", "r²SCAN puts europium's filled 4f states too high, which often closes a gap, and then makes its magnetic order unreliable. In that functional the crystal's electrons nearly fill whole bands, so the real one may well be a semiconductor."]}, "run_times": {"this_property": ["r²SCAN relaxation in a fixed cell, 7 runs (14 atoms, 300 k-points, spin-polarised): from 44 s (2 steps) to 77 s (4 steps) on 16 vCPUs (AMD EPYC), summing to 7.5 min."]}}